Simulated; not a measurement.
{"formula": "Ce2Ti2SiO9", "space_group": "C2/m", "property": "band gap", "method": {"name": "HSE06, without phonons or spin–orbit coupling", "program": "dft", "known_error": "We have no test on such magnets, and in our tests on 44 magnetic insulators of 3d metals HSE06 missed the measured gap by 0.7 eV on average."}, "notes": ["Coordinates of k are in the reciprocal axes of the conventional cell.", "The remaining notes are on the crystal's structure and ground state.", "r²SCAN+U can choose the wrong magnetic order, or give one to a crystal that really has none."], "caution": "The crystal's structure or ground state is in some doubt; see the notes after the results.", "structure": {"cell": {"a": 16.933, "b": 5.741, "c": 7.61, "beta": 111.17}, "sites": [["Ce", "4i", 0.1045, 0, 0.6929], ["Ce", "4i", 0.2102, 0, 0.3031], ["Ti", "4g", 0, 0.2422, 0], ["Ti", "4i", 0.4172, 0, 0.549], ["Si", "4i", 0.3371, 0, 0.0205], ["O", "4h", 0, 0.2759, 0.5], ["O", "4i", 0.0236, 0, 0.1796], ["O", "4i", 0.2427, 0, 0.8722], ["O", "4i", 0.3466, 0, 0.2391], ["O", "4i", 0.473, 0, 0.8137], ["O", "8j", 0.1183, 0.2576, 0.0154], ["O", "8j", 0.1614, 0.2586, 0.4816]], "relaxed_in": "r²SCAN+U (U = 1 eV on Ce and 1.4 eV on Ti)", "starting_structure": "a calculated one from the Materials Project"}, "values": {"band_gap_eV": 2.04, "gap_type": "indirect, but nearly direct", "valence_top_at": "zone-boundary point k = (0.5, 0.5, 0)", "conduction_bottom_at": "Γ", "least_direct_gap_eV": 2.06, "least_direct_gap_at": "Γ", "sizes_of_the_largest_moments_within_atomic_spheres_μB": {"Ce": 0.94}}, "ground_state": {"method": "r²SCAN+U", "program": "dft", "energy_above_hull_meV_per_atom": 1, "band_gap_eV": 0.54, "magnetic_order": "antiferromagnetic", "kind_of_order_is_decided_in_this_method": false}, "notes_on_the_results": {"notes": ["The remaining notes are on the crystal's structure and ground state.", "The magnetic order is undecided, since the lowest states are too close to rank with confidence."]}, "run_times": {"this_property": ["HSE06 single point with band energies, with its SCF unconverged, 2 runs (28 atoms, 30 k-points, bands at 5 k-points, spin-polarised): 2.1 to 4.0 min each on 16 vCPUs (AMD EPYC).", "PBEsol+U single point, 2 runs (28 atoms, 9 k-points, spin-polarised): 38 s to 4.0 min each on 4 vCPUs (AMD EPYC).", "PBEsol+U search for the lowest filling of the orbitals (28 atoms, 9 k-points, spin-polarised, light settings): 1.9 min on 4 vCPUs (AMD EPYC).", "HSE06 single point with band energies (28 atoms, 30 k-points, bands at 5 k-points, spin-polarised): 18 min on 16 vCPUs (AMD EPYC).", "Together these used 6.9 vCPU-hours."]}}